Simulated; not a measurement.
{"formula": "Y4Ni2Zn3", "space_group": "P2/m", "property": "Bader charges", "method": {"name": "r²SCAN, with Bader's analysis of the density", "program": "our DFT code", "known_error": "In our tests on over 100 crystals, our DFT code's and VASP's mean charges of an element differed by 0.01 e in the median, and by about 0.3 e at most, in perchlorates, where our DFT code's match a calculation with all the electrons."}, "notes": ["Sites are numbered by element in the order of the structure's list, and are given only where an element's atoms differ by 0.05 e or more.", "A Bader charge is not an oxidation state: in a salt it's usually smaller, and in an alloy it also counts how the atoms share the space.", "Our own script averages the atoms' charges, and gives any maximum of the density on a bond between two like atoms of a non-metal or metalloid to those atoms.", "Electrons between the atoms, as in an electride, count as an atom's unless the density has a maximum there."], "values": {"mean_charges_e": {"Y": 1.48, "Ni": -1.25, "Zn": -1.14}, "charges_of_unlike_sites_e": {"Y1": 1.39, "Y2": 1.57}, "mean_basin_volumes_Å3": {"Y": 17.0, "Ni": 19.6, "Zn": 25.9}}, "structure": {"cell": {"a": 7.039, "b": 3.574, "c": 7.627, "beta": 105.55}, "sites": [["Y", "2m", 0.078, 0, 0.7191], ["Y", "2m", 0.3915, 0, 0.2064], ["Ni", "2n", 0.3405, 0.5, 0.8947], ["Zn", "1b", 0, 0.5, 0], ["Zn", "2n", 0.3075, 0.5, 0.5214]], "relaxed_in": "r²SCAN", "starting_structure": "a calculated one, made by putting other elements into a structure from the Materials Project or the Crystallography Open Database and relaxing it with the learned potential PET-OMat"}, "ground_state": {"method": "r²SCAN", "program": "our DFT code", "energy_above_hull_meV_per_atom": 28, "magnetic_order": "none"}, "run_times": {"this_property": ["Our DFT code, r²SCAN single point with Bader charges (9 atoms, 504 k-points): 18 s on 16 vCPUs (AMD EPYC)."]}}